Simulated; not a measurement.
{"material": "amorphous Al₅₇Hf₄₃ oxide", "family": "amorphous high-κ oxides", "design": {"base": "Hf", "second": "Al", "second_percent": 57, "third": null, "third_percent": 0, "fourth": null, "fourth_percent": 0, "nitrogen": 0}, "nominal_atomic_percent": {"Al": 20.99, "Hf": 15.84, "O": 63.17}, "method": "One cell of this glass, which learned potentials quenched from the melt and DFT then relaxed. One cell's values scatter about the glass's. Springs kept the hot anions from pairing. So fast a quench leaves more disorder than a real glass has, and the composition may really crystallise or unmix. VASP then calculated the cells in r²SCAN+rVV10 at one k-point, without spin. A cell counts as relaxed if no force is over 0.15 eV/Å. A learned potential proposes how the ions follow a strain or a field, and directions in which it slides are pinned. That can leave one cell's modulus a fifth too high. The moduli are Voigt's averages, an upper bound. Neighbours are counted within 1.32 times the cation's usual distance to its three nearest anions, and their means are over the cations. The mean bond length averages each kind of bond's median. The formation energy is from the elements' crystals and molecules, whose runs had their own cutoff and k-meshes, with no correction. The electrons' responses are plain r²SCAN's. The spectrum is of independent electrons on a finer mesh, with the empty bands raised by HSE06's shift. Tauc's line is fitted where α is 30,000 to 200,000 per cm, and no gap is given where it ends well below the cells' lowest transitions. The index is at 633 nm, from ε∞ in a finite field, with that spectrum's dispersion.", "check_against_measurements": {"summary": "Against measurements on dense films and bulk glasses of oxides and oxynitrides, this method's mean error, and its root-mean-square error in a change, were: density 1% low and 5% (45 cases); Young's modulus 18% low and 21% (29 cases); index 1% high and 3% (34 cases); dielectric constant κ 3% low and 37% (76 cases); Tauc gap 13% low and 23% (31 cases, and 1 with no value). Over amorphous materials of all sorts, they were 1% high and 2% for 50 bond lengths, and 1% high and 13% for 53 coordination numbers. No formation energy or thermal conductivity was compared.", "properties": {"density": {"bar": "met", "least_change_taken_as_resolved": "12%"}, "Young's modulus": {"bar": "missed, with an error in a change of 21% (23% among films), against a bar of 11% and 64% for predicting no change", "least_change_taken_as_resolved": "26%"}, "refractive index": {"bar": "missed, with an error in a change of 4.1% among films, against a bar of 3.5% and 19% for predicting no change", "least_change_taken_as_resolved": "7%"}, "dielectric constant κ": {"bar": "missed, with an error in a change of 37% (45% among films), against a bar of 15% and 90% for predicting no change", "least_change_taken_as_resolved": "57%"}, "Tauc gap": {"bar": "missed, with an error in a change of 23%, against a bar of 9% and 39% for predicting no change", "least_change_taken_as_resolved": "26%"}, "mean bond length": {"bar": "missed, with an error in a change of 2.7% among films, against a bar of 2% and 22% for predicting no change", "least_change_taken_as_resolved": "4%"}, "mean coordination number": {"bar": "missed, with an error in a change of 13% (15% among films), against a bar of 10% and 69% for predicting no change", "least_change_taken_as_resolved": "17%"}}}, "atoms_in_the_cell": {"Al": 20, "Hf": 16, "O": 62}, "density_g_per_cm3": 6.375, "youngs_modulus_gpa": 126.097, "mean_coordination": 5.222, "mean_bond_length_angstrom": 1.957, "formation_energy_ev_per_atom": -3.449, "static_dielectric_constant": 12.4, "refractive_index": 1.882, "tauc_gap_ev": 5.795, "bulk_modulus_gpa": 118.748, "shear_modulus_gpa": 47.655, "electronic_dielectric_constant": 3.462, "hse06_gap_between_levels_at_gamma_ev": 5.64, "failures": [], "structure_from_the_learned_potential": {"cubic_cell_side_angstrom": 10.471, "positions_angstrom": {"Al": [[10.256, 7.386, 10.327], [0.689, 9.752, 1.485], [3.713, 0.073, 1.144], [6.135, 0.262, 8.061], [7.704, 3.252, 4.098], [10.318, 5.986, 5.931], [5.32, 3.98, 5.453], [4.854, 8.08, 4.56], [7.694, 9.171, 5.647], [9.804, 1.944, 1.257], [10.055, 9.853, 6.93], [2.194, 8.057, 5.702], [6.795, 7.048, 2.079], [8.217, 9.727, 2.595], [0.094, 8.625, 4.153], [5.985, 9.377, 0.447], [7.363, 6.235, 4.841], [3.685, 2.023, 6.956], [7.621, 8.194, 8.604], [0.318, 3.374, 3.737]], "Hf": [[5.179, 4.08, 9.404], [1.921, 2.24, 9.58], [1.852, 5.523, 8.392], [8.425, 4.829, 1.026], [6.726, 2.053, 1.6], [2.366, 0.612, 3.77], [2.759, 5.083, 5.028], [2.791, 9.819, 8.319], [8.432, 5.469, 8.067], [4.668, 6.989, 7.474], [0.561, 2.67, 6.525], [5.511, 0.642, 4.851], [8.78, 2.492, 8.805], [3.384, 7.585, 2.193], [3.658, 3.672, 2.095], [1.2, 5.385, 1.451]], "O": [[3.409, 5.674, 1.512], [4.296, 4.055, 3.977], [9.475, 9.415, 5.274], [7.967, 6.512, 3.249], [2.741, 0.4, 10.108], [1.44, 7.143, 2.303], [1.157, 2.002, 4.597], [1.626, 9.413, 4.562], [5.355, 2.432, 6.225], [1.282, 6.373, 10.065], [6.432, 9.332, 9.222], [3.231, 7.141, 4.279], [4.392, 8.806, 0.836], [6.51, 10.301, 6.39], [10.194, 3.65, 1.991], [4.678, 5.485, 6.068], [9.88, 9.086, 2.622], [8.61, 6.207, 6.055], [7.456, 3.801, 2.475], [3.977, 5.533, 8.807], [10.408, 1.839, 10.015], [5.314, 7.251, 2.983], [7.254, 8.696, 1.453], [1.172, 3.666, 8.328], [2.236, 3.628, 0.531], [0.625, 7.206, 5.01], [2.399, 9.62, 2.052], [9.228, 4.518, 9.643], [0.639, 0.982, 2.013], [0.286, 9.026, 10.452], [1.874, 4.301, 3.181], [7.241, 9.869, 4.03], [6.478, 7.714, 5.394], [3.979, 8.479, 6.186], [6.632, 6.849, 8.016], [2.013, 1.367, 7.608], [9.245, 3.645, 7.205], [8.393, 0.832, 1.834], [9.817, 6.261, 1.191], [3.903, 2.782, 8.721], [6.822, 5.942, 0.709], [3.495, 1.586, 2.266], [8.821, 7.189, 9.332], [9.884, 1.122, 7.306], [0.615, 4.535, 5.283], [2.438, 6.449, 6.676], [2.77, 3.529, 6.28], [0.049, 6.044, 7.659], [3.544, 1.061, 5.311], [7.164, 1.43, 8.738], [8.497, 9.063, 7.396], [3.575, 8.114, 8.736], [1.232, 9.117, 7.15], [6.892, 4.148, 8.489], [4.404, 0.409, 7.814], [9.289, 2.844, 4.5], [5.519, 0.547, 0.895], [5.25, 3.37, 0.836], [4.481, 9.703, 3.805], [8.173, 2.752, 0.384], [6.448, 1.98, 3.689], [6.918, 4.507, 5.03]]}}, "structure_relaxed_by_dft": {"cubic_cell_side_angstrom": 10.455, "positions_angstrom": {"Al": [[10.258, 7.376, 10.294], [0.695, 9.758, 1.461], [3.711, 0.078, 1.145], [6.117, 0.257, 8.053], [7.692, 3.237, 4.097], [10.301, 5.963, 5.928], [5.309, 3.977, 5.451], [4.84, 8.076, 4.557], [7.68, 9.149, 5.629], [9.778, 1.948, 1.247], [10.032, 9.817, 6.888], [2.181, 8.051, 5.709], [6.779, 7.039, 2.071], [8.205, 9.714, 2.588], [0.113, 8.554, 4.093], [5.975, 9.364, 0.437], [7.343, 6.224, 4.836], [3.676, 2.022, 6.96], [7.611, 8.176, 8.583], [0.323, 3.358, 3.73]], "Hf": [[5.181, 4.092, 9.405], [1.91, 2.242, 9.577], [1.862, 5.496, 8.381], [8.42, 4.825, 1.022], [6.713, 2.055, 1.594], [2.368, 0.599, 3.769], [2.75, 5.091, 5.024], [2.766, 9.813, 8.311], [8.422, 5.46, 8.051], [4.656, 6.995, 7.464], [0.553, 2.658, 6.509], [5.5, 0.647, 4.851], [8.752, 2.492, 8.786], [3.375, 7.581, 2.198], [3.648, 3.671, 2.101], [1.195, 5.388, 1.462]], "O": [[3.392, 5.675, 1.514], [4.29, 4.061, 3.976], [9.462, 9.337, 5.234], [7.952, 6.517, 3.246], [2.737, 0.411, 10.103], [1.421, 7.151, 2.341], [1.172, 2.0, 4.588], [1.617, 9.381, 4.542], [5.351, 2.42, 6.213], [1.286, 6.352, 10.051], [6.413, 9.305, 9.195], [3.231, 7.117, 4.277], [4.388, 8.794, 0.845], [6.497, 10.28, 6.385], [10.18, 3.656, 1.986], [4.678, 5.482, 6.068], [9.869, 9.082, 2.586], [8.596, 6.2, 6.044], [7.464, 3.794, 2.475], [3.976, 5.533, 8.788], [10.382, 1.833, 9.992], [5.304, 7.245, 2.981], [7.242, 8.685, 1.447], [1.159, 3.649, 8.317], [2.223, 3.63, 0.538], [0.644, 7.166, 5.007], [2.393, 9.612, 2.045], [9.221, 4.511, 9.625], [0.641, 0.999, 2.001], [0.33, 9.017, 10.403], [1.869, 4.292, 3.183], [7.219, 9.855, 4.02], [6.456, 7.7, 5.391], [3.962, 8.478, 6.173], [6.623, 6.825, 8.009], [2.004, 1.363, 7.602], [9.228, 3.644, 7.185], [8.382, 0.837, 1.829], [9.805, 6.267, 1.183], [3.897, 2.796, 8.717], [6.796, 5.926, 0.703], [3.496, 1.587, 2.269], [8.816, 7.183, 9.314], [9.858, 1.105, 7.268], [0.618, 4.52, 5.276], [2.449, 6.452, 6.685], [2.774, 3.534, 6.285], [0.06, 6.022, 7.65], [3.533, 1.054, 5.32], [7.144, 1.409, 8.755], [8.48, 9.044, 7.37], [3.574, 8.122, 8.735], [1.225, 9.091, 7.123], [6.9, 4.11, 8.49], [4.391, 0.42, 7.821], [9.282, 2.833, 4.498], [5.509, 0.551, 0.885], [5.239, 3.372, 0.848], [4.456, 9.694, 3.793], [8.163, 2.759, 0.384], [6.429, 1.981, 3.675], [6.907, 4.5, 5.022]]}}, "run_times": ["melt and quench on the learned potential PET-MAD-S 1.6 (with VASP's single points, to correct its pressure), 6 runs (98 to 103 atoms): 3,784 to 7,828 s each on 4 vCPUs (AMD EPYC, Intel Xeon).", "r²SCAN+rVV10 relaxation in VASP, 6 runs (98 to 103 atoms): 271 to 501 s each on 16 vCPUs (AMD EPYC, Intel Xeon).", "r²SCAN response to a field in VASP, 4 runs (98 to 103 atoms): 561 to 1,178 s each on 16 vCPUs (AMD EPYC, Intel Xeon).", "r²SCAN+rVV10 force constants in VASP, 4 runs (98 to 103 atoms): 448 to 1,754 s each on 16 vCPUs (AMD EPYC, Intel Xeon).", "r²SCAN+rVV10 elastic constants in VASP, 6 runs (98 to 103 atoms): 734 to 1,815 s each on 16 vCPUs (AMD EPYC, Intel Xeon).", "HSE06 levels in VASP, 4 runs (98 to 103 atoms): 117 to 179 s each on 16 vCPUs (AMD EPYC, Intel Xeon).", "r²SCAN optical spectrum in VASP, 4 runs (98 to 103 atoms): 405 to 688 s each on 16 vCPUs (AMD EPYC)."]}